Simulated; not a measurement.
{"subject": "Diffusion of one Na adatom on bare TiN(111), ending in Ti", "series": ["Adatoms on bare TiN(111), ending in Ti, in which the adatom changes", "Na adatoms on bare faces of compounds and semiconductors, in which the substrate changes"], "substrate": "The cell has Ti₄₈N₃₆O₁₂ and one adatom, in 10.35 × 10.35 Å at 120°, and is 23.7 Å high. The slab was cut from the bulk crystal, with 7 atomic layers, of which 4 are Ti. The lowest 3 are held at the bulk's places. A held layer of O covers its back. Its lattice constants are r²SCAN+rVV10's. This slab's lowest state is magnetic in r²SCAN+rVV10, and more weakly so in RPBE, which wasn't checked against a measurement. In rev-vdW-DF2 the slab's moments of over 0.3 μB are all parallel. The clean slab was relaxed in each semilocal method, also from one random shake, which found nothing lower by over 0.02 eV.", "method": {"rev-vdW-DF2": "Plane-wave PAW in the DFT code, with a cutoff of 510 eV (the middle of a smooth one), 3 × 3 k-points centred on Γ, Gaussian smearing of 0.15 eV extrapolated to zero, and a dipole correction. Spin is collinear, with a free moment. Each site and saddle is converged to 0.03 eV/Å on DFT's own forces, and each saddle's DFT curvature along its path is negative or nearly zero, unless a doubt says otherwise. Forces had an SCF tolerance of 1e-6 eV an atom, which is looser than the default. Each energy had the default, and the program's search for lower electronic states. In a magnetic slab that search keeps the order of the slab's moments.", "r²SCAN+rVV10": "Converged in the same way in the same cell, with a cutoff of 570 eV. rev-vdW-DF2's points didn't give its barriers, so it had a search of its own, from those paths.", "RPBE": "Converged in the same way in the same cell, with a cutoff of 510 eV. rev-vdW-DF2's points didn't give its barriers, so it had a search of its own, from those paths.", "search": "The learned potential PET-MAD-S v1.6.0, corrected to this case's 103 rev-vdW-DF2 points, proposed the structures. From 6 unlike places it found 5 sites and traced 4 paths between sites. Exchange with the surface's atoms isn't covered. Every energy here is DFT's, but which sites a saddle joins, and the stability of each point in other directions, rest on that corrected potential.", "left_out": "The energies have no zero-point or thermal part, and no spin–orbit coupling. The cell is neutral, and the surface has no defects but those named."}, "known_errors": ["Against 87 measured barriers on flat faces, mostly of metals, r²SCAN+rVV10's median error is 26% (0.08 eV), more often too high than too low, which misses our mark of 20%. Between cases that share an adatom or a substrate and differ by over 0.1 eV, it has the right order in 169 of 186 pairs, with a mean error of 47% of the mean difference. The measurements have errors too, and those of different laboratories sometimes differ severalfold. Only 9 of them aren't on metals (Ge(001), Si(001), TiO2(110), graphene), and there the median error is 31% (0.09 eV), or 26% in PBEsol.", "Against 26 measured adsorption energies of metal atoms, nearly all on metals, r²SCAN+rVV10's median error is 26% (0.53 eV; always guessing the measured median gives 15%), and it binds too strongly in 21. That misses our mark of 10%.", "A harder search from other starts, begun on another potential, was made for 19 random cases of this sort (4 slower ones, on the less symmetric faces above all, had not ended, and may do worse). It changed 1 of 18 barriers by over 0.03 eV (+0.12 eV), and 3 more had a value in only one of the searches. Rearranged structures are only met by chance, and it met one over 0.1 eV below the usual search's lowest in 4 of those cases. In one its lowest site was 0.1 eV (3%) lower.", "Thicker or wider slabs of this sort weren't tried with an adatom."], "meanings": "An adsorption energy is from the clean slab and the free atom, and is negative where the atom binds. A barrier for hopping is the highest saddle on the lowest route that was found from the adatom's lowest site to a copy of it, less that site's energy. A structure counts as rearranged, and not as a site, if an atom of the slab has left its place, or if the adatom lies over 2 Å below where it would touch the slab from above (by covalent radii).", "doubts": ["Some of these results are doubtful; see the notes after them."], "energies_eV": {"barrier for hopping, in the easiest direction": {"r²SCAN+rVV10": 0.005, "RPBE": 0.008}, "adsorption energy": {"rev-vdW-DF2": -2.005, "r²SCAN+rVV10": -2.154, "RPBE": -1.845}}, "not_found": ["rev-vdW-DF2 has no barrier for hopping in the easiest direction, as it didn't converge on a saddle at the top of the path."], "agreement_between_methods": ["The barrier for hopping spans 0.003 eV among these 2 methods.", "The adsorption energy spans 0.309 eV among these 3 methods, or 15% of their mean size.", "They agree on the sign of each energy that more than one of them gives."], "rates_per_second": {"about": "At 25, 100, 250 and 400 °C, for crossing one copy of that saddle from the site that its barrier counts from, by transition-state theory with no tunnelling or recrossing. The prefactors haven't been checked against measurements, and an error of 0.1 eV in a barrier changes a rate 49-fold at 25 °C and 5.6-fold at 400 °C.", "hopping, in the easiest direction": {"prefactor": "6.2e12, 7.8e12, 1.1e13, 1.4e13 (assumed to be kT/h, so these rates may be tenfold off or more)", "note": "The barrier is under 3 kT from 25 °C in r²SCAN+rVV10 and RPBE. The motion is then no longer by separate hops, and the rate is only a scale.", "r²SCAN+rVV10": "5.1e12, 6.7e12, 9.8e12, 1.3e13", "RPBE": "4.6e12, 6.1e12, 9.1e12, 1.2e13", "fastest_over_slowest": "1.1, 1.1, 1.1, 1.1"}}, "sites_and_saddles_in_rev-vdW-DF2": {"lowest site": {"nearest_neighbours_A": "3 Ti at 3.29", "height_over_the_clean_slab's_outermost_atom_A": 2.78, "most_displaced_atom_of_the_slab": "Ti, by 0.03 Å", "adatom's_Bader_charge_e": 0.7, "adatom's_Hirshfeld_moment_muB_along_the_top_layer's": 0.02, "change_in_the_work_function_eV": -1.18, "atoms_around_the_adatom_A": "Na 0.00 0.00 0.00; Ti 0.86 1.49 -2.81; Ti 0.86 -1.49 -2.81; Ti -1.72 0.00 -2.81; N 1.73 0.00 -3.90; N -0.86 1.50 -3.90; N -0.86 -1.50 -3.90"}, "other site 1": {"energy_over_the_lowest_site_eV": 0.004, "nearest_neighbours_A": "3 Ti at 3.30", "height_over_the_clean_slab's_outermost_atom_A": 2.79, "most_displaced_atom_of_the_slab": "Ti, by 0.02 Å", "adatom's_Bader_charge_e": 0.7, "adatom's_Hirshfeld_moment_muB_along_the_top_layer's": 0.02, "change_in_the_work_function_eV": -1.19, "atoms_around_the_adatom_A": "Na 0.00 0.00 0.00; Ti 1.72 0.00 -2.82; Ti -0.86 1.49 -2.82; Ti -0.86 -1.49 -2.82; N 0.00 0.00 -3.92; Ti 1.72 2.98 -2.78; Ti 1.72 -2.99 -2.78; Ti -3.45 0.00 -2.78"}, "other site 2": {"energy_over_the_lowest_site_eV": 0.006, "nearest_neighbours_A": "1 Ti at 3.13, 1 Ti at 3.40, 1 Ti at 3.41", "height_over_the_clean_slab's_outermost_atom_A": 2.78, "most_displaced_atom_of_the_slab": "Ti, by 0.05 Å", "adatom's_Bader_charge_e": 0.7, "adatom's_Hirshfeld_moment_muB_along_the_top_layer's": 0.02, "change_in_the_work_function_eV": -1.18, "atoms_around_the_adatom_A": "Na 0.00 0.00 0.00; Ti -1.34 -0.02 -2.83; Ti 1.25 1.47 -2.80; Ti 1.25 -1.51 -2.80; N -0.47 1.48 -3.91; N -0.47 -1.52 -3.91"}, "other site 3": {"energy_over_the_lowest_site_eV": 0.009, "nearest_neighbours_A": "2 Ti at 3.20, 1 Ti at 3.74", "height_over_the_clean_slab's_outermost_atom_A": 2.79, "most_displaced_atom_of_the_slab": "Ti, by 0.04 Å", "adatom's_Bader_charge_e": 0.7, "adatom's_Hirshfeld_moment_muB_along_the_top_layer's": 0.02, "change_in_the_work_function_eV": -1.19, "atoms_around_the_adatom_A": "Na 0.00 0.00 0.00; Ti -0.08 1.49 -2.83; Ti -0.08 -1.50 -2.83; Ti 2.49 0.00 -2.79; Ti -2.66 0.00 -2.79; N 0.78 0.00 -3.92"}}, "in_the_other_searches": {"r²SCAN+rVV10": {"lowest site": {"nearest_neighbours_A": "2 Ti at 3.30, 1 Ti at 3.31", "size_of_the_adatom's_moment_muB": 0.02}, "saddle of the easiest hop": {"nearest_neighbours_A": "1 Ti at 3.09, 2 Ti at 3.47", "size_of_the_adatom's_moment_muB": 0.03}}, "RPBE": {"lowest site": {"nearest_neighbours_A": "3 Ti at 3.32", "size_of_the_adatom's_moment_muB": 0.02}, "saddle of the easiest hop": {"nearest_neighbours_A": "1 Ti at 3.14, 1 Ti at 3.35, 1 Ti at 3.64", "size_of_the_adatom's_moment_muB": 0.02}}}, "clean_surface": {"work_function_eV": {"rev-vdW-DF2": 4.71, "r²SCAN+rVV10": 4.57, "RPBE": 4.34}, "top_layer's_d_band_centre_from_the_Fermi_level_eV": {"rev-vdW-DF2": {"Ti": 1.06}}, "largest_Hirshfeld_moment_of_an_atom_muB": {"rev-vdW-DF2": 0.62, "r²SCAN+rVV10": 0.79, "RPBE": 0.7}}, "free_atom": {"moment_muB": {"rev-vdW-DF2": 1.0, "r²SCAN+rVV10": 1.0, "RPBE": 1.0}}, "notes_on_the_results": {"doubts": ["A barrier this small isn't resolved, and says only that the surface is flat to within about 0.01 eV.", "The search in RPBE ended with a site or path that DFT hadn't converged and that might change a barrier.", "For the other site 1 and other site 2, the program warned in rev-vdW-DF2 that it couldn't confirm the electronic state as the lowest.", "For the lowest site, the program warned in RPBE that it couldn't confirm the electronic state as the lowest."]}, "run_times": ["r²SCAN+rVV10 relaxation of a clean slab (96 atoms): 1,383 s on 16 vCPUs (AMD EPYC).", "rev-vdW-DF2 relaxation of a clean slab, 2 runs (96 atoms): 55 to 459 s each on 16 vCPUs (AMD EPYC).", "search for sites and paths on the learned potential PET-MAD-S v1.6.0 (97 atoms): 90 s on 8 vCPUs (Intel Xeon).", "rev-vdW-DF2 single points that steer the search in the DFT code, 4 runs (97 atoms): 14 to 25 s each on one H100.", "search for sites and paths on the learned potential PET-MAD-S v1.6.0, corrected to the DFT points so far, 22 runs (97 atoms): 109 to 295 s each on 8 vCPUs (AMD EPYC, Intel Xeon).", "rev-vdW-DF2 points that settle a minimum, and its search for lower states, in the DFT code, 5 runs (97 atoms): 60 to 145 s each on one H100.", "rev-vdW-DF2 points that settle a saddle, and its search for lower states, in the DFT code, 8 runs (97 atoms): 108 to 176 s each on one H100.", "rev-vdW-DF2 single point of a clean slab, with the search for lower states, in the DFT code (96 atoms): 538 s on 16 vCPUs (AMD EPYC).", "rev-vdW-DF2 states of a free atom in the DFT code (1 atoms): 24 s on 8 vCPUs (AMD EPYC).", "r²SCAN+rVV10 single point of a clean slab, with the search for lower states, in the DFT code (96 atoms): 1,180 s on 16 vCPUs (AMD EPYC).", "r²SCAN+rVV10 states of a free atom in the DFT code (1 atoms): 80 s on 8 vCPUs (Intel Xeon).", "r²SCAN+rVV10 points that settle a minimum, and its search for lower states, in the DFT code, 6 runs (97 atoms): 86 to 174 s each on one H100.", "r²SCAN+rVV10 single points that steer the search in the DFT code, 3 runs (97 atoms): 28 to 37 s each on one H100.", "r²SCAN+rVV10 points that settle a saddle, and its search for lower states, in the DFT code, 8 runs (97 atoms): 182 to 682 s each on one H100.", "RPBE relaxation of a clean slab, 2 runs (96 atoms): 45 to 466 s each on 16 vCPUs (AMD EPYC).", "RPBE single point of a clean slab, with the search for lower states, in the DFT code (96 atoms): 516 s on 16 vCPUs (AMD EPYC).", "RPBE states of a free atom in the DFT code (1 atoms): 34 s on 8 vCPUs (Intel Xeon).", "RPBE points that settle a minimum, and its search for lower states, in the DFT code, 5 runs (97 atoms): 51 to 119 s each on one H100.", "RPBE single points that steer the search in the DFT code, 4 runs (97 atoms): 15 to 19 s each on one H100.", "RPBE points that settle a saddle, and its search for lower states, in the DFT code, 6 runs (97 atoms): 84 to 266 s each on one H100."]}